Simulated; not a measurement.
{"material": "amorphous Nb₀.₉Er₀.₁O₁.₇₅N₀.₄₄ on 4H-SiC", "family": "amorphous insulators on GaN and silicon carbide", "design": {"channel": "4H-SiC", "host": "Nb", "guest": "Er", "share": 0.1, "nitrogen": 0.2}, "what": "one periodic stack of amorphous Nb₀.₉Er₀.₁O₁.₇₅N₀.₄₄ and 4H-SiC(0001), with two interfaces", "formula": "Er3Nb27C120H24N16O60Si120", "method": "Quenched from the melt with the learned potential PET-MAD, and partly relaxed in r²SCAN (our DFT code) with the channel's inner planes held. The barriers use this stack's line-up, HSE06 edges for the channel, and dielectric-dependent PBE0 edges for the vibrating glass. The channel is two mirrored halves, whose backs are capped with hydrogen and face each other across a gap.", "check_against_measurements": {"summary": "Barriers for holes were compared with 18 photoemission values from three groups, mostly of simple oxides on GaN. A change of insulator within one group's values was 0.63 eV off, against 1.03 eV for predicting no change, but among the metal oxides alone it was hardly better than predicting no change. Barriers for electrons failed the same check (1.6 eV off, no better than no change), and oxynitrides, the interface's own dipole and the other properties are unchecked.", "properties": {"barrier for holes": {"bar": "missed, with an error in a change of 0.63 eV, where 0.5 was allowed and predicting no change gives 1.03", "least_change_taken_as_resolved": "0.65 eV"}}, "failed": {"barrier for electrons": "an error in a change of 1.63 eV, against a bar of 0.50 and 1.60 for predicting no change"}}, "known_limit": "Against 12 measured cases on GaN and SiC, ten of this method's conduction edges were within about 0.8 eV, as often high as low. MgO's was about 3 eV too low, and that of an oxide of Al and Ti 1.5 eV too high. So a change in the barrier for electrons between insulators was no better than predicting none. Where our DFT code holds a lanthanide's 4f shell in the core, it uses pslibrary's PAW files with an added f projector. That projector was set by agreement with VASP, so a repeat in VASP isn't wholly independent.", "caveats": ["The learned potential treated Er as Y. DFT has Er with its 4f shell in the core, so the edges leave out any 4f levels.", "By our own rule, a cell is partly crystallised if its cations' strongest Bragg peak is over half a perfect crystal's. Glassy ones have 0.15 to 0.4 of it, and some lie between.", "The hybrid's gaps of these glasses can miss those of real films by about 2 eV either way. Silica's is 9.9 eV against a measured 8.9 (Afanas'ev and Stesmans, 2000), and MgO's barriers on GaN are 2.3 eV for holes and 0.1 for electrons, against a measured 1.2 and 2.8 (Supardan and colleagues, 2019)."], "quench_ps": 13.8, "partly_crystallised": false, "strongest_bragg_peak_of_the_cations": 0.305, "barriers_ev": {"electrons": -0.864, "holes": 1.54}, "r2scan_gap_at_one_k_point_ev": 1.153, "largest_force_left_ev_angstrom": 0.677, "structure_from_learned_potential": {"lattice_angstrom": [[9.228, 5.328, 0.0], [-9.228, 5.328, 0.0], [0.0, 0.0, 49.444]], "sites_fractional": [["Si", 0.002, 0.5003, 0.5561], ["Si", 0.1698, 0.8348, 0.5549], ["Si", 0.999, 0.9993, 0.5536], ["Si", 0.1676, 0.3364, 0.5541], ["Si", 0.3347, 0.6686, 0.5548], ["Si", 0.335, 0.1668, 0.5544], ["Si", 0.502, 0.5011, 0.5532], ["Si", 0.6649, 0.8285, 0.554], ["Si", 0.4985, 0.9989, 0.5547], ["Si", 0.6695, 0.3332, 0.5553], ["Si", 0.8358, 0.669, 0.5534], ["Si", 0.8368, 0.1658, 0.5548], ["C", 0.1672, 0.6664, 0.5423], ["C", 0.3341, 0.001, 0.5412], ["C", 0.1681, 0.1683, 0.5422], ["C", 0.3346, 0.5021, 0.5415], ["C", 0.5001, 0.8337, 0.5418], ["C", 0.502, 0.3331, 0.5419], ["C", 0.6679, 0.6659, 0.5404], ["C", 0.832, 0.9977, 0.5416], ["C", 0.6684, 0.1659, 0.5425], ["C", 0.8354, 0.4993, 0.5422], ["C", 0.0038, 0.8355, 0.5412], ["C", 0.0004, 0.3343, 0.5417], ["Si", 0.1665, 0.6665, 0.5038], ["Si", 0.3333, 0.0, 0.5034], ["Si", 0.1671, 0.167, 0.5036], ["Si", 0.3333, 0.5006, 0.5034], ["Si", 0.4997, 0.8333, 0.5036], ["Si", 0.5006, 0.3331, 0.5035], ["Si", 0.6668, 0.6666, 0.503], ["Si", 0.8328, 0.9994, 0.5034], ["Si", 0.667, 0.1666, 0.5039], ["Si", 0.8338, 0.4994, 0.5038], ["Si", 0.0009, 0.8338, 0.5033], ["Si", 0.9998, 0.3338, 0.5036], ["C", 0.1667, 0.5, 0.4907], ["C", 0.3333, 0.8333, 0.4907], ["C", 0.1667, 1.0, 0.4907], ["C", 0.3333, 0.3333, 0.4907], ["C", 0.5, 0.6667, 0.4907], ["C", 0.5, 0.1667, 0.4907], ["C", 0.6667, 0.5, 0.4907], ["C", 0.8333, 0.8333, 0.4907], ["C", 0.6667, 1.0, 0.4907], ["C", 0.8333, 0.3333, 0.4907], ["C", 0.0, 0.6667, 0.4907], ["C", 0.0, 0.1667, 0.4907], ["Si", 0.1667, 0.5, 0.4524], ["Si", 0.3333, 0.8333, 0.4524], ["Si", 0.1667, 1.0, 0.4524], ["Si", 0.3333, 0.3333, 0.4524], ["Si", 0.5, 0.6667, 0.4524], ["Si", 0.5, 0.1667, 0.4524], ["Si", 0.6667, 0.5, 0.4524], ["Si", 0.8333, 0.8333, 0.4524], ["Si", 0.6667, 1.0, 0.4524], ["Si", 0.8333, 0.3333, 0.4524], ["Si", 0.0, 0.6667, 0.4524], ["Si", 0.0, 0.1667, 0.4524], ["C", 0.1667, 0.6667, 0.4396], ["C", 0.3333, 0.0, 0.4396], ["C", 0.1667, 0.1667, 0.4396], ["C", 0.3333, 0.5, 0.4396], ["C", 0.5, 0.8333, 0.4396], ["C", 0.5, 0.3333, 0.4396], ["C", 0.6667, 0.6667, 0.4396], ["C", 0.8333, 0.0, 0.4396], ["C", 0.6667, 0.1667, 0.4396], ["C", 0.8333, 0.5, 0.4396], ["C", 0.0, 0.8333, 0.4396], ["C", 0.0, 0.3333, 0.4396], ["Si", 0.1667, 0.6667, 0.4015], ["Si", 0.3333, 0.0, 0.4015], ["Si", 0.1667, 0.1667, 0.4015], ["Si", 0.3333, 0.5, 0.4015], ["Si", 0.5, 0.8333, 0.4015], ["Si", 0.5, 0.3333, 0.4015], ["Si", 0.6667, 0.6667, 0.4015], ["Si", 0.8333, 0.0, 0.4015], ["Si", 0.6667, 0.1667, 0.4015], ["Si", 0.8333, 0.5, 0.4015], ["Si", 0.0, 0.8333, 0.4015], ["Si", 0.0, 0.3333, 0.4015], ["C", 1.0, 0.5, 0.3889], ["C", 0.1667, 0.8333, 0.3889], ["C", 0.0, 0.0, 0.3889], ["C", 0.1667, 0.3333, 0.3889], ["C", 0.3333, 0.6667, 0.3889], ["C", 0.3333, 0.1667, 0.3889], ["C", 0.5, 0.5, 0.3889], ["C", 0.6667, 0.8333, 0.3889], ["C", 0.5, 1.0, 0.3889], ["C", 0.6667, 0.3333, 0.3889], ["C", 0.8333, 0.6667, 0.3889], ["C", 0.8333, 0.1667, 0.3889], ["Si", 1.0, 0.5, 0.3506], ["Si", 0.1667, 0.8333, 0.3506], ["Si", 0.0, 0.0, 0.3506], ["Si", 0.1667, 0.3333, 0.3506], ["Si", 0.3333, 0.6667, 0.3506], ["Si", 0.3333, 0.1667, 0.3506], ["Si", 0.5, 0.5, 0.3506], ["Si", 0.6667, 0.8333, 0.3506], ["Si", 0.5, 1.0, 0.3506], ["Si", 0.6667, 0.3333, 0.3506], ["Si", 0.8333, 0.6667, 0.3506], ["Si", 0.8333, 0.1667, 0.3506], ["C", 0.1667, 0.6667, 0.3378], ["C", 0.3333, 0.0, 0.3378], ["C", 0.1667, 0.1667, 0.3378], ["C", 0.3333, 0.5, 0.3378], ["C", 0.5, 0.8333, 0.3378], ["C", 0.5, 0.3333, 0.3378], ["C", 0.6667, 0.6667, 0.3378], ["C", 0.8333, 0.0, 0.3378], ["C", 0.6667, 0.1667, 0.3378], ["C", 0.8333, 0.5, 0.3378], ["C", 0.0, 0.8333, 0.3378], ["C", 0.0, 0.3333, 0.3378], ["H", 0.1667, 0.6667, 0.3162], ["H", 0.3333, 0.0, 0.3162], ["H", 0.1667, 0.1667, 0.3162], ["H", 0.3333, 0.5, 0.3162], ["H", 0.5, 0.8333, 0.3162], ["H", 0.5, 0.3333, 0.3162], ["H", 0.6667, 0.6667, 0.3162], ["H", 0.8333, 0.0, 0.3162], ["H", 0.6667, 0.1667, 0.3162], ["H", 0.8333, 0.5, 0.3162], ["H", 0.0, 0.8333, 0.3162], ["H", 0.0, 0.3333, 0.3162], ["Si", 0.0001, 0.5061, 0.9998], ["Si", 0.1668, 0.8376, 1.0], ["Si", 0.9992, 0.002, 0.0006], ["Si", 0.1641, 0.3341, 0.0002], ["Si", 0.3354, 0.6692, 0.9998], ["Si", 0.333, 0.1685, 0.001], ["Si", 0.4988, 0.4997, 0.9991], ["Si", 0.6659, 0.8342, 0.9996], ["Si", 0.5046, 0.0034, 0.0003], ["Si", 0.6661, 0.3359, 0.9995], ["Si", 0.8335, 0.6694, 0.9995], ["Si", 0.8346, 0.1707, 0.9998], ["C", 0.1686, 0.6708, 0.0121], ["C", 0.3353, 0.0019, 0.0124], ["C", 0.1655, 0.1683, 0.0131], ["C", 0.332, 0.5003, 0.0122], ["C", 0.5008, 0.8349, 0.0129], ["C", 0.499, 0.3347, 0.0126], ["C", 0.6662, 0.6673, 0.0123], ["C", 0.8326, 0.0022, 0.0124], ["C", 0.6691, 0.1704, 0.0128], ["C", 0.8333, 0.5031, 0.0125], ["C", 0.0002, 0.836, 0.013], ["C", 0.9995, 0.3377, 0.0124], ["Si", 0.1671, 0.6675, 0.0507], ["Si", 0.3337, 0.0001, 0.0508], ["Si", 0.1664, 0.167, 0.0511], ["Si", 0.3332, 0.5, 0.0506], ["Si", 0.5003, 0.8334, 0.0509], ["Si", 0.5, 0.3339, 0.0508], ["Si", 0.6666, 0.6666, 0.0506], ["Si", 0.8329, 0.0001, 0.0508], ["Si", 0.6673, 0.1674, 0.0508], ["Si", 0.8332, 0.5006, 0.0507], ["Si", 0.9998, 0.8336, 0.051], ["Si", 0.9996, 0.3342, 0.0508], ["C", 0.1667, 0.5, 0.0635], ["C", 0.3333, 0.8333, 0.0635], ["C", 0.1667, 1.0, 0.0635], ["C", 0.3333, 0.3333, 0.0635], ["C", 0.5, 0.6667, 0.0635], ["C", 0.5, 0.1667, 0.0635], ["C", 0.6667, 0.5, 0.0635], ["C", 0.8333, 0.8333, 0.0635], ["C", 0.6667, 1.0, 0.0635], ["C", 0.8333, 0.3333, 0.0635], ["C", 0.0, 0.6667, 0.0635], ["C", 0.0, 0.1667, 0.0635], ["Si", 0.1667, 0.5, 0.1018], ["Si", 0.3333, 0.8333, 0.1018], ["Si", 0.1667, 1.0, 0.1018], ["Si", 0.3333, 0.3333, 0.1018], ["Si", 0.5, 0.6667, 0.1018], ["Si", 0.5, 0.1667, 0.1018], ["Si", 0.6667, 0.5, 0.1018], ["Si", 0.8333, 0.8333, 0.1018], ["Si", 0.6667, 1.0, 0.1018], ["Si", 0.8333, 0.3333, 0.1018], ["Si", 0.0, 0.6667, 0.1018], ["Si", 0.0, 0.1667, 0.1018], ["C", 0.1667, 0.6667, 0.1146], ["C", 0.3333, 0.0, 0.1146], ["C", 0.1667, 0.1667, 0.1146], ["C", 0.3333, 0.5, 0.1146], ["C", 0.5, 0.8333, 0.1146], ["C", 0.5, 0.3333, 0.1146], ["C", 0.6667, 0.6667, 0.1146], ["C", 0.8333, 0.0, 0.1146], ["C", 0.6667, 0.1667, 0.1146], ["C", 0.8333, 0.5, 0.1146], ["C", 0.0, 0.8333, 0.1146], ["C", 0.0, 0.3333, 0.1146], ["Si", 0.1667, 0.6667, 0.1528], ["Si", 0.3333, 0.0, 0.1528], ["Si", 0.1667, 0.1667, 0.1528], ["Si", 0.3333, 0.5, 0.1528], ["Si", 0.5, 0.8333, 0.1528], ["Si", 0.5, 0.3333, 0.1528], ["Si", 0.6667, 0.6667, 0.1528], ["Si", 0.8333, 0.0, 0.1528], ["Si", 0.6667, 0.1667, 0.1528], ["Si", 0.8333, 0.5, 0.1528], ["Si", 0.0, 0.8333, 0.1528], ["Si", 0.0, 0.3333, 0.1528], ["C", 1.0, 0.5, 0.1654], ["C", 0.1667, 0.8333, 0.1654], ["C", 0.0, 0.0, 0.1654], ["C", 0.1667, 0.3333, 0.1654], ["C", 0.3333, 0.6667, 0.1654], ["C", 0.3333, 0.1667, 0.1654], ["C", 0.5, 0.5, 0.1654], ["C", 0.6667, 0.8333, 0.1654], ["C", 0.5, 1.0, 0.1654], ["C", 0.6667, 0.3333, 0.1654], ["C", 0.8333, 0.6667, 0.1654], ["C", 0.8333, 0.1667, 0.1654], ["Si", 1.0, 0.5, 0.2037], ["Si", 0.1667, 0.8333, 0.2037], ["Si", 0.0, 0.0, 0.2037], ["Si", 0.1667, 0.3333, 0.2037], ["Si", 0.3333, 0.6667, 0.2037], ["Si", 0.3333, 0.1667, 0.2037], ["Si", 0.5, 0.5, 0.2037], ["Si", 0.6667, 0.8333, 0.2037], ["Si", 0.5, 1.0, 0.2037], ["Si", 0.6667, 0.3333, 0.2037], ["Si", 0.8333, 0.6667, 0.2037], ["Si", 0.8333, 0.1667, 0.2037], ["C", 0.1667, 0.6667, 0.2165], ["C", 0.3333, 0.0, 0.2165], ["C", 0.1667, 0.1667, 0.2165], ["C", 0.3333, 0.5, 0.2165], ["C", 0.5, 0.8333, 0.2165], ["C", 0.5, 0.3333, 0.2165], ["C", 0.6667, 0.6667, 0.2165], ["C", 0.8333, 0.0, 0.2165], ["C", 0.6667, 0.1667, 0.2165], ["C", 0.8333, 0.5, 0.2165], ["C", 0.0, 0.8333, 0.2165], ["C", 0.0, 0.3333, 0.2165], ["H", 0.1667, 0.6667, 0.2381], ["H", 0.3333, 0.0, 0.2381], ["H", 0.1667, 0.1667, 0.2381], ["H", 0.3333, 0.5, 0.2381], ["H", 0.5, 0.8333, 0.2381], ["H", 0.5, 0.3333, 0.2381], ["H", 0.6667, 0.6667, 0.2381], ["H", 0.8333, 0.0, 0.2381], ["H", 0.6667, 0.1667, 0.2381], ["H", 0.8333, 0.5, 0.2381], ["H", 0.0, 0.8333, 0.2381], ["H", 0.0, 0.3333, 0.2381], ["Nb", 0.1756, 0.6025, 0.7854], ["O", 0.8431, 0.6775, 0.5857], ["O", 0.7965, 0.5216, 0.7713], ["N", 0.1793, 0.8441, 0.5898], ["O", 0.2447, 0.9089, 0.6965], ["Nb", 0.3626, 0.1133, 0.668], ["O", 0.3711, 0.0099, 0.872], ["O", 0.157, 0.8448, 0.9666], ["O", 0.0475, 0.4532, 0.7615], ["Nb", 0.9438, 0.1278, 0.619], ["O", 0.3521, 0.7576, 0.8084], ["O", 0.3138, 0.0003, 0.9223], ["O", 0.4993, 0.7943, 0.6318], ["O", 0.3154, 0.1547, 0.9678], ["Nb", 0.8517, 0.397, 0.7745], ["O", 0.7311, 0.2536, 0.7483], ["O", 0.5148, 0.1965, 0.6974], ["O", 0.4501, 0.2937, 0.8973], ["O", 0.8512, 0.6802, 0.6864], ["O", 0.0443, 0.359, 0.9143], ["N", 0.3203, 0.7218, 0.8699], ["O", 0.9623, 0.7592, 0.6342], ["N", 0.6659, 0.3258, 0.5909], ["Nb", 0.3541, 0.8558, 0.618], ["O", 0.4872, 0.2619, 0.6421], ["O", 0.8425, 0.1713, 0.9661], ["O", 0.6142, 0.9716, 0.8424], ["O", 0.0075, 0.5012, 0.5897], ["Nb", 0.6745, 0.6458, 0.6736], ["Nb", 0.6477, 0.1665, 0.8323], ["Nb", 0.6449, 0.9713, 0.654], ["Nb", 0.0106, 0.2096, 0.9386], ["O", 0.5248, 0.0099, 0.9676], ["Nb", 0.4491, 0.7852, 0.8401], ["O", 0.856, 0.5321, 0.9179], ["Nb", 0.9997, 0.6552, 0.9395], ["O", 0.6645, 0.6883, 0.9205], ["O", 0.3515, 0.2957, 0.8409], ["Er", 0.8366, 0.5346, 0.6152], ["N", 0.6669, 0.6052, 0.6357], ["Er", 0.6306, 0.3708, 0.9269], ["N", 0.4805, 0.9955, 0.5894], ["Er", 0.0741, 0.7409, 0.6685], ["O", 0.1414, 0.3199, 0.9671], ["O", 0.0314, 0.5784, 0.8053], ["Nb", 0.446, 0.2111, 0.8647], ["O", 0.1651, 0.3502, 0.587], ["Nb", 0.6522, 0.0292, 0.9382], ["N", 0.5104, 0.0303, 0.6409], ["Nb", 0.1974, 0.5364, 0.8959], ["Nb", 0.2901, 0.9189, 0.7355], ["O", 0.4942, 0.9978, 0.7375], ["N", 0.0702, 0.33, 0.6379], ["O", 0.0091, 0.8475, 0.925], ["N", 0.3552, 0.5056, 0.633], ["Nb", 0.2915, 0.3982, 0.6675], ["Nb", 0.5489, 0.6507, 0.6137], ["O", 0.6608, 0.3382, 0.9673], ["Nb", 0.3061, 0.4398, 0.8353], ["O", 0.8392, 0.2797, 0.7001], ["O", 0.1752, 0.4258, 0.8616], ["Nb", 0.1837, 0.022, 0.942], ["Nb", 0.8187, 0.8186, 0.9417], ["O", 0.1964, 0.6643, 0.6346], ["O", 0.3449, 0.1657, 0.588], ["O", 0.0043, 0.5284, 0.9666], ["O", 0.7876, 0.9534, 0.6305], ["O", 0.3505, 0.544, 0.9127], ["N", 0.5074, 0.8718, 0.9167], ["O", 0.8549, 0.1632, 0.5877], ["O", 0.2469, 0.0374, 0.75], ["N", 0.6454, 0.2752, 0.8622], ["O", 0.2177, 0.7486, 0.7575], ["N", 0.2462, 0.9516, 0.6399], ["O", 0.9976, 0.0021, 0.5869], ["O", 0.0003, 0.0062, 0.9669], ["O", 0.6667, 0.184, 0.921], ["N", 0.2586, 0.2063, 0.6739], ["O", 0.8177, 0.1752, 0.6489], ["O", 0.5028, 0.5085, 0.5862], ["Nb", 0.1827, 0.4916, 0.6152], ["O", 0.9287, 0.4982, 0.6573], ["N", 0.8462, 0.6873, 0.9645], ["Nb", 0.3479, 0.8658, 0.8995], ["O", 0.839, 0.0289, 0.9254], ["O", 0.1497, 0.4331, 0.6862], ["N", 0.4937, 0.5092, 0.9643], ["O", 0.7926, 0.2816, 0.8071], ["Nb", 0.9562, 0.3517, 0.6701], ["Nb", 0.4886, 0.6493, 0.9441], ["O", 0.6401, 0.0163, 0.6913], ["O", 0.6492, 0.8013, 0.5865], ["N", 0.6657, 0.8301, 0.9643], ["Nb", 0.0899, 0.9189, 0.6136], ["O", 0.0849, 0.0875, 0.6312], ["O", 0.3344, 0.6691, 0.5884], ["O", 0.4756, 0.132, 0.8216], ["N", 0.1698, 0.6855, 0.9144], ["O", 0.479, 0.6214, 0.8391], ["Nb", 0.506, 0.177, 0.609], ["O", 0.6623, 0.8083, 0.6747], ["Nb", 0.6385, 0.1521, 0.716], ["O", 0.352, 0.6734, 0.9668], ["O", 0.4737, 0.5008, 0.6852], ["O", 0.2392, 0.4614, 0.8025], ["O", 0.137, 0.1517, 0.9234]]}, "structure_after_r2scan": {"lattice_angstrom": [[9.228, 5.328, 0.0], [-9.228, 5.328, 0.0], [0.0, 0.0, 49.444]], "sites_fractional": [["Si", 0.0019, 0.5004, 0.5555], ["Si", 0.1699, 0.8346, 0.5547], ["Si", 0.9991, 0.999, 0.554], ["Si", 0.1683, 0.3367, 0.5534], ["Si", 0.3347, 0.6682, 0.5545], ["Si", 0.3351, 0.1669, 0.5541], ["Si", 0.5011, 0.4998, 0.5531], ["Si", 0.6636, 0.8265, 0.5542], ["Si", 0.4985, 0.9986, 0.5545], ["Si", 0.6696, 0.3332, 0.5548], ["Si", 0.8348, 0.6676, 0.5534], ["Si", 0.8364, 0.1647, 0.5548], ["C", 0.1675, 0.6665, 0.5421], ["C", 0.3342, 0.0009, 0.5412], ["C", 0.1678, 0.1678, 0.5423], ["C", 0.3352, 0.5021, 0.5412], ["C", 0.5003, 0.8334, 0.5418], ["C", 0.5018, 0.3329, 0.5418], ["C", 0.6673, 0.6647, 0.5406], ["C", 0.8313, 0.9962, 0.542], ["C", 0.6686, 0.1655, 0.5425], ["C", 0.8355, 0.4994, 0.542], ["C", 0.0029, 0.8348, 0.5416], ["C", 1.0, 0.3335, 0.5417], ["Si", 0.1666, 0.6665, 0.5037], ["Si", 0.3333, 1.0, 0.5033], ["Si", 0.167, 0.1667, 0.5036], ["Si", 0.3336, 0.5007, 0.5032], ["Si", 0.4999, 0.8334, 0.5035], ["Si", 0.5006, 0.3332, 0.5034], ["Si", 0.6668, 0.6663, 0.503], ["Si", 0.8326, 0.9989, 0.5036], ["Si", 0.6671, 0.1664, 0.5038], ["Si", 0.8337, 0.4994, 0.5037], ["Si", 0.0008, 0.8338, 0.5035], ["Si", 0.9996, 0.3336, 0.5035], ["C", 0.1667, 0.5, 0.4907], ["C", 0.3333, 0.8333, 0.4907], ["C", 0.1667, 1.0, 0.4907], ["C", 0.3333, 0.3333, 0.4907], ["C", 0.5, 0.6667, 0.4907], ["C", 0.5, 0.1667, 0.4907], ["C", 0.6667, 0.5, 0.4907], ["C", 0.8333, 0.8333, 0.4907], ["C", 0.6667, 1.0, 0.4907], ["C", 0.8333, 0.3333, 0.4907], ["C", 0.0, 0.6667, 0.4907], ["C", 0.0, 0.1667, 0.4907], ["Si", 0.1667, 0.5, 0.4524], ["Si", 0.3333, 0.8333, 0.4524], ["Si", 0.1667, 1.0, 0.4524], ["Si", 0.3333, 0.3333, 0.4524], ["Si", 0.5, 0.6667, 0.4524], ["Si", 0.5, 0.1667, 0.4524], ["Si", 0.6667, 0.5, 0.4524], ["Si", 0.8333, 0.8333, 0.4524], ["Si", 0.6667, 1.0, 0.4524], ["Si", 0.8333, 0.3333, 0.4524], ["Si", 0.0, 0.6667, 0.4524], ["Si", 0.0, 0.1667, 0.4524], ["C", 0.1667, 0.6667, 0.4396], ["C", 0.3333, 0.0, 0.4396], ["C", 0.1667, 0.1667, 0.4396], ["C", 0.3333, 0.5, 0.4396], ["C", 0.5, 0.8333, 0.4396], ["C", 0.5, 0.3333, 0.4396], ["C", 0.6667, 0.6667, 0.4396], ["C", 0.8333, 0.0, 0.4396], ["C", 0.6667, 0.1667, 0.4396], ["C", 0.8333, 0.5, 0.4396], ["C", 0.0, 0.8333, 0.4396], ["C", 0.0, 0.3333, 0.4396], ["Si", 0.1667, 0.6667, 0.4015], ["Si", 0.3333, 0.0, 0.4015], ["Si", 0.1667, 0.1667, 0.4015], ["Si", 0.3333, 0.5, 0.4015], ["Si", 0.5, 0.8333, 0.4015], ["Si", 0.5, 0.3333, 0.4015], ["Si", 0.6667, 0.6667, 0.4015], ["Si", 0.8333, 0.0, 0.4015], ["Si", 0.6667, 0.1667, 0.4015], ["Si", 0.8333, 0.5, 0.4015], ["Si", 0.0, 0.8333, 0.4015], ["Si", 0.0, 0.3333, 0.4015], ["C", 1.0, 0.5, 0.3889], ["C", 0.1667, 0.8333, 0.3889], ["C", 0.0, 0.0, 0.3889], ["C", 0.1667, 0.3333, 0.3889], ["C", 0.3333, 0.6667, 0.3889], ["C", 0.3333, 0.1667, 0.3889], ["C", 0.5, 0.5, 0.3889], ["C", 0.6667, 0.8333, 0.3889], ["C", 0.5, 1.0, 0.3889], ["C", 0.6667, 0.3333, 0.3889], ["C", 0.8333, 0.6667, 0.3889], ["C", 0.8333, 0.1667, 0.3889], ["Si", 1.0, 0.5, 0.3506], ["Si", 0.1667, 0.8333, 0.3506], ["Si", 0.0, 0.0, 0.3506], ["Si", 0.1667, 0.3333, 0.3506], ["Si", 0.3333, 0.6667, 0.3506], ["Si", 0.3333, 0.1667, 0.3506], ["Si", 0.5, 0.5, 0.3506], ["Si", 0.6667, 0.8333, 0.3506], ["Si", 0.5, 1.0, 0.3506], ["Si", 0.6667, 0.3333, 0.3506], ["Si", 0.8333, 0.6667, 0.3506], ["Si", 0.8333, 0.1667, 0.3506], ["C", 0.1667, 0.6667, 0.3378], ["C", 0.3333, 0.0, 0.3378], ["C", 0.1667, 0.1667, 0.3378], ["C", 0.3333, 0.5, 0.3378], ["C", 0.5, 0.8333, 0.3378], ["C", 0.5, 0.3333, 0.3378], ["C", 0.6667, 0.6667, 0.3378], ["C", 0.8333, 0.0, 0.3378], ["C", 0.6667, 0.1667, 0.3378], ["C", 0.8333, 0.5, 0.3378], ["C", 0.0, 0.8333, 0.3378], ["C", 0.0, 0.3333, 0.3378], ["H", 0.1667, 0.6667, 0.3162], ["H", 0.3333, 0.0, 0.3162], ["H", 0.1667, 0.1667, 0.3162], ["H", 0.3333, 0.5, 0.3162], ["H", 0.5, 0.8333, 0.3162], ["H", 0.5, 0.3333, 0.3162], ["H", 0.6667, 0.6667, 0.3162], ["H", 0.8333, 0.0, 0.3162], ["H", 0.6667, 0.1667, 0.3162], ["H", 0.8333, 0.5, 0.3162], ["H", 0.0, 0.8333, 0.3162], ["H", 0.0, 0.3333, 0.3162], ["Si", 0.9986, 0.5038, 0.0001], ["Si", 0.1655, 0.8351, 0.0001], ["Si", 0.9984, 0.9999, 0.0007], ["Si", 0.1631, 0.332, 0.0004], ["Si", 0.3345, 0.6674, 1.0], ["Si", 0.3318, 0.1661, 0.0009], ["Si", 0.4977, 0.498, 0.9995], ["Si", 0.665, 0.8323, 0.9998], ["Si", 0.5037, 0.0013, 0.0004], ["Si", 0.6645, 0.3335, 0.9993], ["Si", 0.8325, 0.6674, 0.9997], ["Si", 0.8335, 0.1682, 0.0], ["C", 0.1676, 0.6688, 0.0121], ["C", 0.3346, 1.0, 0.0123], ["C", 0.1651, 0.1666, 0.013], ["C", 0.3307, 0.4985, 0.0124], ["C", 0.4999, 0.8334, 0.0129], ["C", 0.4979, 0.3326, 0.0125], ["C", 0.6653, 0.6658, 0.0124], ["C", 0.8322, 0.0004, 0.0125], ["C", 0.6682, 0.1687, 0.0127], ["C", 0.8317, 0.5007, 0.0125], ["C", 0.9995, 0.8343, 0.013], ["C", 0.9986, 0.336, 0.0123], ["Si", 0.167, 0.6671, 0.0507], ["Si", 0.3336, 0.9997, 0.0508], ["Si", 0.1664, 0.1666, 0.0511], ["Si", 0.3328, 0.4995, 0.0507], ["Si", 0.5001, 0.8332, 0.0509], ["Si", 0.4996, 0.3334, 0.0507], ["Si", 0.6664, 0.6664, 0.0506], ["Si", 0.8327, 0.9997, 0.0508], ["Si", 0.6672, 0.1672, 0.0508], ["Si", 0.8328, 0.5001, 0.0507], ["Si", 0.9996, 0.8333, 0.051], ["Si", 0.9994, 0.3339, 0.0508], ["C", 0.1667, 0.5, 0.0635], ["C", 0.3333, 0.8333, 0.0635], ["C", 0.1667, 1.0, 0.0635], ["C", 0.3333, 0.3333, 0.0635], ["C", 0.5, 0.6667, 0.0635], ["C", 0.5, 0.1667, 0.0635], ["C", 0.6667, 0.5, 0.0635], ["C", 0.8333, 0.8333, 0.0635], ["C", 0.6667, 1.0, 0.0635], ["C", 0.8333, 0.3333, 0.0635], ["C", 0.0, 0.6667, 0.0635], ["C", 0.0, 0.1667, 0.0635], ["Si", 0.1667, 0.5, 0.1018], ["Si", 0.3333, 0.8333, 0.1018], ["Si", 0.1667, 1.0, 0.1018], ["Si", 0.3333, 0.3333, 0.1018], ["Si", 0.5, 0.6667, 0.1018], ["Si", 0.5, 0.1667, 0.1018], ["Si", 0.6667, 0.5, 0.1018], ["Si", 0.8333, 0.8333, 0.1018], ["Si", 0.6667, 1.0, 0.1018], ["Si", 0.8333, 0.3333, 0.1018], ["Si", 0.0, 0.6667, 0.1018], ["Si", 0.0, 0.1667, 0.1018], ["C", 0.1667, 0.6667, 0.1146], ["C", 0.3333, 0.0, 0.1146], ["C", 0.1667, 0.1667, 0.1146], ["C", 0.3333, 0.5, 0.1146], ["C", 0.5, 0.8333, 0.1146], ["C", 0.5, 0.3333, 0.1146], ["C", 0.6667, 0.6667, 0.1146], ["C", 0.8333, 0.0, 0.1146], ["C", 0.6667, 0.1667, 0.1146], ["C", 0.8333, 0.5, 0.1146], ["C", 0.0, 0.8333, 0.1146], ["C", 0.0, 0.3333, 0.1146], ["Si", 0.1667, 0.6667, 0.1528], ["Si", 0.3333, 0.0, 0.1528], ["Si", 0.1667, 0.1667, 0.1528], ["Si", 0.3333, 0.5, 0.1528], ["Si", 0.5, 0.8333, 0.1528], ["Si", 0.5, 0.3333, 0.1528], ["Si", 0.6667, 0.6667, 0.1528], ["Si", 0.8333, 0.0, 0.1528], ["Si", 0.6667, 0.1667, 0.1528], ["Si", 0.8333, 0.5, 0.1528], ["Si", 0.0, 0.8333, 0.1528], ["Si", 0.0, 0.3333, 0.1528], ["C", 1.0, 0.5, 0.1654], ["C", 0.1667, 0.8333, 0.1654], ["C", 0.0, 0.0, 0.1654], ["C", 0.1667, 0.3333, 0.1654], ["C", 0.3333, 0.6667, 0.1654], ["C", 0.3333, 0.1667, 0.1654], ["C", 0.5, 0.5, 0.1654], ["C", 0.6667, 0.8333, 0.1654], ["C", 0.5, 1.0, 0.1654], ["C", 0.6667, 0.3333, 0.1654], ["C", 0.8333, 0.6667, 0.1654], ["C", 0.8333, 0.1667, 0.1654], ["Si", 1.0, 0.5, 0.2037], ["Si", 0.1667, 0.8333, 0.2037], ["Si", 0.0, 0.0, 0.2037], ["Si", 0.1667, 0.3333, 0.2037], ["Si", 0.3333, 0.6667, 0.2037], ["Si", 0.3333, 0.1667, 0.2037], ["Si", 0.5, 0.5, 0.2037], ["Si", 0.6667, 0.8333, 0.2037], ["Si", 0.5, 1.0, 0.2037], ["Si", 0.6667, 0.3333, 0.2037], ["Si", 0.8333, 0.6667, 0.2037], ["Si", 0.8333, 0.1667, 0.2037], ["C", 0.1667, 0.6667, 0.2165], ["C", 0.3333, 0.0, 0.2165], ["C", 0.1667, 0.1667, 0.2165], ["C", 0.3333, 0.5, 0.2165], ["C", 0.5, 0.8333, 0.2165], ["C", 0.5, 0.3333, 0.2165], ["C", 0.6667, 0.6667, 0.2165], ["C", 0.8333, 0.0, 0.2165], ["C", 0.6667, 0.1667, 0.2165], ["C", 0.8333, 0.5, 0.2165], ["C", 0.0, 0.8333, 0.2165], ["C", 0.0, 0.3333, 0.2165], ["H", 0.1667, 0.6667, 0.2381], ["H", 0.3333, 0.0, 0.2381], ["H", 0.1667, 0.1667, 0.2381], ["H", 0.3333, 0.5, 0.2381], ["H", 0.5, 0.8333, 0.2381], ["H", 0.5, 0.3333, 0.2381], ["H", 0.6667, 0.6667, 0.2381], ["H", 0.8333, 0.0, 0.2381], ["H", 0.6667, 0.1667, 0.2381], ["H", 0.8333, 0.5, 0.2381], ["H", 0.0, 0.8333, 0.2381], ["H", 0.0, 0.3333, 0.2381], ["Nb", 0.1581, 0.5595, 0.7793], ["O", 0.8376, 0.67, 0.5858], ["O", 0.7525, 0.3797, 0.7478], ["N", 0.1794, 0.8442, 0.5896], ["O", 0.2455, 0.8902, 0.6962], ["Nb", 0.3835, 0.1177, 0.6679], ["O", 0.3694, 0.9913, 0.8714], ["O", 0.1544, 0.8404, 0.9666], ["O", 0.0619, 0.4036, 0.7553], ["Nb", 0.9339, 0.1186, 0.6194], ["O", 0.3022, 0.7089, 0.8087], ["O", 0.3067, 0.9894, 0.9213], ["O", 0.4917, 0.7861, 0.6327], ["O", 0.3133, 0.1489, 0.9676], ["Nb", 0.8549, 0.3204, 0.7657], ["O", 0.7736, 0.1424, 0.7463], ["O", 0.5175, 0.1873, 0.6973], ["O", 0.4668, 0.2788, 0.8947], ["O", 0.8614, 0.6816, 0.6853], ["O", 0.0327, 0.3461, 0.9154], ["N", 0.3076, 0.701, 0.8706], ["O", 0.9685, 0.7558, 0.6331], ["N", 0.6667, 0.3267, 0.5904], ["Nb", 0.3542, 0.8544, 0.618], ["O", 0.5053, 0.2651, 0.6419], ["O", 0.8415, 0.1658, 0.9663], ["O", 0.5875, 0.9337, 0.8372], ["O", 0.007, 0.5038, 0.5892], ["Nb", 0.6833, 0.6454, 0.6736], ["Nb", 0.6269, 0.1292, 0.8263], ["Nb", 0.6389, 0.9586, 0.6549], ["Nb", 0.0084, 0.2008, 0.9394], ["O", 0.5243, 0.0057, 0.9675], ["Nb", 0.4185, 0.7516, 0.8382], ["O", 0.8494, 0.5246, 0.9182], ["Nb", 0.994, 0.649, 0.9397], ["O", 0.6612, 0.6866, 0.9202], ["O", 0.3472, 0.2746, 0.8405], ["Er", 0.8408, 0.5338, 0.6145], ["N", 0.668, 0.6053, 0.6357], ["Er", 0.6331, 0.3526, 0.9263], ["N", 0.4813, 0.9951, 0.5896], ["Er", 0.0763, 0.7364, 0.6674], ["O", 0.1404, 0.3151, 0.9672], ["O", 0.9863, 0.5221, 0.7912], ["Nb", 0.451, 0.1903, 0.8621], ["O", 0.1709, 0.3553, 0.5863], ["Nb", 0.6493, 0.0167, 0.9386], ["N", 0.5131, 0.0273, 0.6423], ["Nb", 0.1881, 0.5217, 0.8966], ["Nb", 0.2803, 0.8949, 0.7349], ["O", 0.4804, 0.0242, 0.7415], ["N", 0.0384, 0.329, 0.6335], ["O", 0.0041, 0.8404, 0.9249], ["N", 0.3479, 0.4969, 0.6336], ["Nb", 0.3102, 0.404, 0.669], ["Nb", 0.5445, 0.644, 0.6136], ["O", 0.6565, 0.3331, 0.9671], ["Nb", 0.2868, 0.4072, 0.8348], ["O", 0.8245, 0.2856, 0.6988], ["O", 0.1691, 0.4048, 0.8627], ["Nb", 0.1814, 0.0137, 0.9422], ["Nb", 0.8145, 0.8134, 0.9416], ["O", 0.1958, 0.6646, 0.634], ["O", 0.3466, 0.1674, 0.5878], ["O", 1.0, 0.5242, 0.9667], ["O", 0.7688, 0.9426, 0.6288], ["O", 0.3415, 0.5317, 0.9136], ["N", 0.5029, 0.8629, 0.9167], ["O", 0.8514, 0.1602, 0.5878], ["O", 0.1853, 0.9656, 0.7498], ["N", 0.6467, 0.2429, 0.8568], ["O", 0.2266, 0.7108, 0.753], ["N", 0.2504, 0.9531, 0.6398], ["O", 0.9997, 0.0024, 0.5874], ["O", 0.9981, 0.0017, 0.9669], ["O", 0.6743, 0.1765, 0.9213], ["N", 0.2772, 0.2129, 0.6718], ["O", 0.8224, 0.1502, 0.6546], ["O", 0.4991, 0.503, 0.5864], ["Nb", 0.1778, 0.4884, 0.614], ["O", 0.9314, 0.4966, 0.6572], ["N", 0.8415, 0.6822, 0.9647], ["Nb", 0.3411, 0.8509, 0.8995], ["O", 0.8366, 0.0183, 0.9259], ["O", 0.1452, 0.413, 0.685], ["N", 0.4916, 0.5073, 0.9647], ["O", 0.7693, 0.2356, 0.8], ["Nb", 0.9548, 0.3467, 0.6702], ["Nb", 0.4841, 0.6423, 0.9441], ["O", 0.6192, 0.9953, 0.6943], ["O", 0.6436, 0.7944, 0.5867], ["N", 0.6638, 0.8278, 0.9644], ["Nb", 0.0964, 0.9212, 0.6139], ["O", 0.0718, 0.0806, 0.6332], ["O", 0.3337, 0.6697, 0.5884], ["O", 0.4508, 0.0994, 0.8195], ["N", 0.162, 0.6727, 0.915], ["O", 0.4548, 0.593, 0.8372], ["Nb", 0.5083, 0.1783, 0.6081], ["O", 0.6702, 0.8081, 0.6757], ["Nb", 0.644, 0.1374, 0.7178], ["O", 0.3515, 0.671, 0.9669], ["O", 0.4866, 0.5066, 0.6876], ["O", 0.2127, 0.4236, 0.8024], ["O", 0.1359, 0.1448, 0.9236]]}, "definitions": "The barrier for holes is the channel's valence edge less the insulator's, and that for electrons is the insulator's conduction edge less the channel's. By our own rule, the glass's valence edge passes over one filled level for every 20 anions, which in oxides usually puts it 0.2 to 0.7 eV under the highest, and with nitrogen can put it further. Its conduction edge passes over up to as many empty levels that are spread over fewer than ten atoms.", "run_times": ["r²SCAN and HSE06 on the channel's crystal in our DFT code (8 atoms): 8 s on 16 vCPUs (Intel Xeon).", "melt, quench and vibrations of the glass with PET-MAD, 6 runs (102 atoms): 1,256 to 2,113 s each on 4 vCPUs (AMD EPYC).", "r²SCAN relaxation of the glass in our DFT code, 6 runs (102 atoms): 345 to 819 s each on 16 vCPUs (Intel Xeon).", "levels of the glass in our DFT code, once with HSE06 and twice with dielectric-dependent PBE0, 6 runs (102 atoms): 449 to 739 s each on 16 vCPUs (Intel Xeon).", "melt and quench of the insulator on the channel with PET-MAD, 10 runs (274 atoms): 526 to 1,353 s each on 16 vCPUs (AMD EPYC, Intel Xeon).", "r²SCAN relaxation of the stack in our DFT code, 10 runs (370 atoms): 293 to 1,108 s each on 16 vCPUs (Intel Xeon)."]}